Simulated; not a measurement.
{"material": "amorphous Zr₀.₆Al₀.₄O₁.₈ on 4H-SiC", "family": "amorphous insulators on GaN and silicon carbide", "design": {"channel": "4H-SiC", "host": "Zr", "guest": "Al", "share": 0.4, "nitrogen": 0}, "what": "one periodic stack of amorphous Zr₀.₆Al₀.₄O₁.₈ and 4H-SiC(0001), with two interfaces", "formula": "Al14Zr21C120H24O75Si120", "method": "Quenched from the melt with the learned potential PET-MAD, and partly relaxed in r²SCAN with the channel's inner planes held. The barriers use this stack's line-up, HSE06 edges for the channel, and dielectric-dependent PBE0 edges for the vibrating glass. The channel is two mirrored halves, whose backs are capped with hydrogen and face each other across a gap.", "check_against_measurements": {"summary": "Barriers for holes were compared with 18 photoemission values from three groups, mostly of simple oxides on GaN. A change of insulator within one group's values was 0.63 eV off, against 1.03 eV for predicting no change, but among the metal oxides alone it was hardly better than predicting no change. Barriers for electrons failed the same check (1.6 eV off, no better than no change), and oxynitrides, the interface's own dipole and the other properties are unchecked.", "properties": {"barrier for holes": {"bar": "missed, with an error in a change of 0.63 eV, where 0.5 was allowed and predicting no change gives 1.03", "least_change_taken_as_resolved": "0.65 eV"}}, "failed": {"barrier for electrons": "an error in a change of 1.63 eV, against a bar of 0.50 and 1.60 for predicting no change"}}, "known_limit": "Against 12 measured cases on GaN and SiC, ten of this method's conduction edges were within about 0.8 eV, as often high as low. MgO's was about 3 eV too low, and that of an oxide of Al and Ti 1.5 eV too high. So a change in the barrier for electrons between insulators was no better than predicting none.", "caveats": ["By our own rule, a cell is partly crystallised if its cations' strongest Bragg peak is over half a perfect crystal's. Glassy ones have 0.15 to 0.4 of it, and some lie between.", "The hybrid's gaps of these glasses can miss those of real films by about 2 eV either way. Silica's is 9.9 eV against a measured 8.9 (Afanas'ev and Stesmans, 2000), and MgO's barriers on GaN are 2.3 eV for holes and 0.1 for electrons, against a measured 1.2 and 2.8 (Supardan and colleagues, 2019)."], "quench_ps": 13.8, "partly_crystallised": false, "strongest_bragg_peak_of_the_cations": 0.211, "barriers_ev": {"electrons": 0.682, "holes": 2.262}, "r2scan_gap_at_one_k_point_ev": 2.921, "largest_force_left_ev_angstrom": 0.105, "structure_from_learned_potential": {"lattice_angstrom": [[9.228, 5.328, 0.0], [-9.228, 5.328, 0.0], [0.0, 0.0, 43.411]], "sites_fractional": [["Si", 0.9999, 0.5013, 0.6329], ["Si", 0.165, 0.835, 0.6296], ["Si", 0.0044, 0.0087, 0.63], ["Si", 0.1738, 0.3335, 0.6337], ["Si", 0.3349, 0.6701, 0.6325], ["Si", 0.3332, 0.165, 0.6298], ["Si", 0.504, 0.5038, 0.6318], ["Si", 0.6687, 0.8356, 0.6312], ["Si", 0.4974, 0.9978, 0.6318], ["Si", 0.6654, 0.3314, 0.6335], ["Si", 0.8394, 0.6726, 0.6312], ["Si", 0.8362, 0.1725, 0.6325], ["C", 0.1665, 0.6674, 0.6177], ["C", 0.3335, 0.9986, 0.6159], ["C", 0.1698, 0.17, 0.6155], ["C", 0.3365, 0.5035, 0.6182], ["C", 0.501, 0.8344, 0.6169], ["C", 0.5027, 0.3353, 0.6177], ["C", 0.6708, 0.6693, 0.6171], ["C", 0.8347, 0.0045, 0.6176], ["C", 0.6656, 0.1672, 0.6181], ["C", 0.8321, 0.4997, 0.6183], ["C", 0.0012, 0.8383, 0.6158], ["C", 0.0057, 0.3373, 0.6185], ["Si", 0.1666, 0.6662, 0.5737], ["Si", 0.3333, 0.9995, 0.5729], ["Si", 0.167, 0.1675, 0.5729], ["Si", 0.3336, 0.5005, 0.5741], ["Si", 0.5, 0.8334, 0.5735], ["Si", 0.501, 0.334, 0.5737], ["Si", 0.6673, 0.667, 0.5735], ["Si", 0.8334, 0.001, 0.5736], ["Si", 0.6663, 0.167, 0.5739], ["Si", 0.8325, 0.4993, 0.5739], ["Si", 0.0001, 0.8343, 0.5728], ["Si", 0.0015, 0.3342, 0.5743], ["C", 0.1667, 0.5, 0.5589], ["C", 0.3333, 0.8333, 0.5589], ["C", 0.1667, 1.0, 0.5589], ["C", 0.3333, 0.3333, 0.5589], ["C", 0.5, 0.6667, 0.5589], ["C", 0.5, 0.1667, 0.5589], ["C", 0.6667, 0.5, 0.5589], ["C", 0.8333, 0.8333, 0.5589], ["C", 0.6667, 1.0, 0.5589], ["C", 0.8333, 0.3333, 0.5589], ["C", 0.0, 0.6667, 0.5589], ["C", 0.0, 0.1667, 0.5589], ["Si", 0.1667, 0.5, 0.5153], ["Si", 0.3333, 0.8333, 0.5153], ["Si", 0.1667, 1.0, 0.5153], ["Si", 0.3333, 0.3333, 0.5153], ["Si", 0.5, 0.6667, 0.5153], ["Si", 0.5, 0.1667, 0.5153], ["Si", 0.6667, 0.5, 0.5153], ["Si", 0.8333, 0.8333, 0.5153], ["Si", 0.6667, 1.0, 0.5153], ["Si", 0.8333, 0.3333, 0.5153], ["Si", 0.0, 0.6667, 0.5153], ["Si", 0.0, 0.1667, 0.5153], ["C", 0.1667, 0.6667, 0.5007], ["C", 0.3333, 0.0, 0.5007], ["C", 0.1667, 0.1667, 0.5007], ["C", 0.3333, 0.5, 0.5007], ["C", 0.5, 0.8333, 0.5007], ["C", 0.5, 0.3333, 0.5007], ["C", 0.6667, 0.6667, 0.5007], ["C", 0.8333, 0.0, 0.5007], ["C", 0.6667, 0.1667, 0.5007], ["C", 0.8333, 0.5, 0.5007], ["C", 0.0, 0.8333, 0.5007], ["C", 0.0, 0.3333, 0.5007], ["Si", 0.1667, 0.6667, 0.4573], ["Si", 0.3333, 0.0, 0.4573], ["Si", 0.1667, 0.1667, 0.4573], ["Si", 0.3333, 0.5, 0.4573], ["Si", 0.5, 0.8333, 0.4573], ["Si", 0.5, 0.3333, 0.4573], ["Si", 0.6667, 0.6667, 0.4573], ["Si", 0.8333, 0.0, 0.4573], ["Si", 0.6667, 0.1667, 0.4573], ["Si", 0.8333, 0.5, 0.4573], ["Si", 0.0, 0.8333, 0.4573], ["Si", 0.0, 0.3333, 0.4573], ["C", 1.0, 0.5, 0.4429], ["C", 0.1667, 0.8333, 0.4429], ["C", 0.0, 0.0, 0.4429], ["C", 0.1667, 0.3333, 0.4429], ["C", 0.3333, 0.6667, 0.4429], ["C", 0.3333, 0.1667, 0.4429], ["C", 0.5, 0.5, 0.4429], ["C", 0.6667, 0.8333, 0.4429], ["C", 0.5, 1.0, 0.4429], ["C", 0.6667, 0.3333, 0.4429], ["C", 0.8333, 0.6667, 0.4429], ["C", 0.8333, 0.1667, 0.4429], ["Si", 1.0, 0.5, 0.3993], ["Si", 0.1667, 0.8333, 0.3993], ["Si", 0.0, 0.0, 0.3993], ["Si", 0.1667, 0.3333, 0.3993], ["Si", 0.3333, 0.6667, 0.3993], ["Si", 0.3333, 0.1667, 0.3993], ["Si", 0.5, 0.5, 0.3993], ["Si", 0.6667, 0.8333, 0.3993], ["Si", 0.5, 1.0, 0.3993], ["Si", 0.6667, 0.3333, 0.3993], ["Si", 0.8333, 0.6667, 0.3993], ["Si", 0.8333, 0.1667, 0.3993], ["C", 0.1667, 0.6667, 0.3847], ["C", 0.3333, 0.0, 0.3847], ["C", 0.1667, 0.1667, 0.3847], ["C", 0.3333, 0.5, 0.3847], ["C", 0.5, 0.8333, 0.3847], ["C", 0.5, 0.3333, 0.3847], ["C", 0.6667, 0.6667, 0.3847], ["C", 0.8333, 0.0, 0.3847], ["C", 0.6667, 0.1667, 0.3847], ["C", 0.8333, 0.5, 0.3847], ["C", 0.0, 0.8333, 0.3847], ["C", 0.0, 0.3333, 0.3847], ["H", 0.1667, 0.6667, 0.3601], ["H", 0.3333, 0.0, 0.3601], ["H", 0.1667, 0.1667, 0.3601], ["H", 0.3333, 0.5, 0.3601], ["H", 0.5, 0.8333, 0.3601], ["H", 0.5, 0.3333, 0.3601], ["H", 0.6667, 0.6667, 0.3601], ["H", 0.8333, 0.0, 0.3601], ["H", 0.6667, 0.1667, 0.3601], ["H", 0.8333, 0.5, 0.3601], ["H", 0.0, 0.8333, 0.3601], ["H", 0.0, 0.3333, 0.3601], ["Si", 0.0006, 0.5033, 0.0021], ["Si", 0.165, 0.8338, 0.0007], ["Si", 0.001, 0.0046, 0.9992], ["Si", 0.1699, 0.3339, 0.9978], ["Si", 0.3297, 0.6665, 0.0022], ["Si", 0.3355, 0.1673, 0.0003], ["Si", 0.4983, 0.5005, 0.0], ["Si", 0.6655, 0.8346, 0.0002], ["Si", 0.4966, 0.9983, 0.9997], ["Si", 0.6685, 0.3373, 0.9998], ["Si", 0.8349, 0.6715, 0.9992], ["Si", 0.8353, 0.1738, 0.9972], ["C", 0.1656, 0.669, 0.0161], ["C", 0.3321, 0.9996, 0.0149], ["C", 0.168, 0.169, 0.0139], ["C", 0.3322, 0.4999, 0.0142], ["C", 0.4986, 0.8335, 0.015], ["C", 0.5012, 0.3355, 0.0145], ["C", 0.6668, 0.6674, 0.014], ["C", 0.8333, 0.0044, 0.013], ["C", 0.666, 0.1676, 0.013], ["C", 0.8338, 0.5041, 0.0147], ["C", 0.9994, 0.8367, 0.0139], ["C", 0.0031, 0.3352, 0.0135], ["Si", 0.1665, 0.6672, 0.0589], ["Si", 0.3332, 0.9999, 0.0581], ["Si", 0.1667, 0.1672, 0.0576], ["Si", 0.3328, 0.4993, 0.058], ["Si", 0.4999, 0.8336, 0.0582], ["Si", 0.5003, 0.3337, 0.0579], ["Si", 0.6669, 0.6666, 0.0578], ["Si", 0.8334, 0.0014, 0.0572], ["Si", 0.6667, 0.1667, 0.0572], ["Si", 0.8331, 0.5009, 0.0581], ["Si", 0.9997, 0.8339, 0.0578], ["Si", 0.0007, 0.333, 0.0575], ["C", 0.1667, 0.5, 0.0724], ["C", 0.3333, 0.8333, 0.0724], ["C", 0.1667, 1.0, 0.0724], ["C", 0.3333, 0.3333, 0.0724], ["C", 0.5, 0.6667, 0.0724], ["C", 0.5, 0.1667, 0.0724], ["C", 0.6667, 0.5, 0.0724], ["C", 0.8333, 0.8333, 0.0724], ["C", 0.6667, 1.0, 0.0724], ["C", 0.8333, 0.3333, 0.0724], ["C", 0.0, 0.6667, 0.0724], ["C", 0.0, 0.1667, 0.0724], ["Si", 0.1667, 0.5, 0.116], ["Si", 0.3333, 0.8333, 0.116], ["Si", 0.1667, 1.0, 0.116], ["Si", 0.3333, 0.3333, 0.116], ["Si", 0.5, 0.6667, 0.116], ["Si", 0.5, 0.1667, 0.116], ["Si", 0.6667, 0.5, 0.116], ["Si", 0.8333, 0.8333, 0.116], ["Si", 0.6667, 1.0, 0.116], ["Si", 0.8333, 0.3333, 0.116], ["Si", 0.0, 0.6667, 0.116], ["Si", 0.0, 0.1667, 0.116], ["C", 0.1667, 0.6667, 0.1305], ["C", 0.3333, 0.0, 0.1305], ["C", 0.1667, 0.1667, 0.1305], ["C", 0.3333, 0.5, 0.1305], ["C", 0.5, 0.8333, 0.1305], ["C", 0.5, 0.3333, 0.1305], ["C", 0.6667, 0.6667, 0.1305], ["C", 0.8333, 0.0, 0.1305], ["C", 0.6667, 0.1667, 0.1305], ["C", 0.8333, 0.5, 0.1305], ["C", 0.0, 0.8333, 0.1305], ["C", 0.0, 0.3333, 0.1305], ["Si", 0.1667, 0.6667, 0.174], ["Si", 0.3333, 0.0, 0.174], ["Si", 0.1667, 0.1667, 0.174], ["Si", 0.3333, 0.5, 0.174], ["Si", 0.5, 0.8333, 0.174], ["Si", 0.5, 0.3333, 0.174], ["Si", 0.6667, 0.6667, 0.174], ["Si", 0.8333, 0.0, 0.174], ["Si", 0.6667, 0.1667, 0.174], ["Si", 0.8333, 0.5, 0.174], ["Si", 0.0, 0.8333, 0.174], ["Si", 0.0, 0.3333, 0.174], ["C", 1.0, 0.5, 0.1884], ["C", 0.1667, 0.8333, 0.1884], ["C", 0.0, 0.0, 0.1884], ["C", 0.1667, 0.3333, 0.1884], ["C", 0.3333, 0.6667, 0.1884], ["C", 0.3333, 0.1667, 0.1884], ["C", 0.5, 0.5, 0.1884], ["C", 0.6667, 0.8333, 0.1884], ["C", 0.5, 1.0, 0.1884], ["C", 0.6667, 0.3333, 0.1884], ["C", 0.8333, 0.6667, 0.1884], ["C", 0.8333, 0.1667, 0.1884], ["Si", 1.0, 0.5, 0.232], ["Si", 0.1667, 0.8333, 0.232], ["Si", 0.0, 0.0, 0.232], ["Si", 0.1667, 0.3333, 0.232], ["Si", 0.3333, 0.6667, 0.232], ["Si", 0.3333, 0.1667, 0.232], ["Si", 0.5, 0.5, 0.232], ["Si", 0.6667, 0.8333, 0.232], ["Si", 0.5, 1.0, 0.232], ["Si", 0.6667, 0.3333, 0.232], ["Si", 0.8333, 0.6667, 0.232], ["Si", 0.8333, 0.1667, 0.232], ["C", 0.1667, 0.6667, 0.2465], ["C", 0.3333, 0.0, 0.2465], ["C", 0.1667, 0.1667, 0.2465], ["C", 0.3333, 0.5, 0.2465], ["C", 0.5, 0.8333, 0.2465], ["C", 0.5, 0.3333, 0.2465], ["C", 0.6667, 0.6667, 0.2465], ["C", 0.8333, 0.0, 0.2465], ["C", 0.6667, 0.1667, 0.2465], ["C", 0.8333, 0.5, 0.2465], ["C", 0.0, 0.8333, 0.2465], ["C", 0.0, 0.3333, 0.2465], ["H", 0.1667, 0.6667, 0.2712], ["H", 0.3333, 0.0, 0.2712], ["H", 0.1667, 0.1667, 0.2712], ["H", 0.3333, 0.5, 0.2712], ["H", 0.5, 0.8333, 0.2712], ["H", 0.5, 0.3333, 0.2712], ["H", 0.6667, 0.6667, 0.2712], ["H", 0.8333, 0.0, 0.2712], ["H", 0.6667, 0.1667, 0.2712], ["H", 0.8333, 0.5, 0.2712], ["H", 0.0, 0.8333, 0.2712], ["H", 0.0, 0.3333, 0.2712], ["O", 0.4458, 0.0591, 0.7349], ["O", 0.0166, 0.7523, 0.8948], ["O", 0.6622, 0.8248, 0.6685], ["Zr", 0.7087, 0.678, 0.7481], ["O", 0.4415, 0.1562, 0.8977], ["O", 0.8719, 0.6971, 0.6689], ["O", 0.5881, 0.639, 0.7875], ["O", 0.3435, 0.161, 0.9632], ["O", 0.472, 0.5536, 0.7293], ["O", 0.1936, 0.1322, 0.8421], ["Zr", 0.7406, 0.8152, 0.816], ["Zr", 0.5092, 0.7152, 0.6994], ["O", 0.9238, 0.7951, 0.7234], ["O", 0.2003, 0.5069, 0.7559], ["Zr", 0.163, 0.711, 0.8757], ["O", 0.9827, 0.496, 0.7881], ["Al", 0.2461, 0.687, 0.7511], ["Al", 0.8141, 0.3831, 0.7682], ["O", 0.3308, 0.1555, 0.6667], ["O", 0.6907, 0.2058, 0.7812], ["O", 0.3948, 0.2821, 0.7168], ["O", 0.3099, 0.4326, 0.8], ["Al", 0.9135, 0.35, 0.8518], ["O", 0.1534, 0.0143, 0.9171], ["Zr", 0.3188, 0.913, 0.701], ["Zr", 0.5226, 0.4509, 0.8106], ["O", 0.7219, 0.6967, 0.9045], ["O", 0.1604, 0.819, 0.9628], ["O", 0.6109, 0.9643, 0.9065], ["Zr", 0.7663, 0.0278, 0.8768], ["O", 0.0102, 0.5195, 0.9644], ["O", 0.8772, 0.2514, 0.8866], ["Zr", 0.4575, 0.8551, 0.8291], ["O", 0.8495, 0.2056, 0.96], ["O", 0.4907, 0.4944, 0.9621], ["Zr", 0.2464, 0.9891, 0.8194], ["O", 0.1324, 0.7138, 0.7255], ["O", 0.7344, 0.6288, 0.8338], ["O", 0.4287, 0.3094, 0.7738], ["Zr", 0.8979, 0.3672, 0.9274], ["O", 0.8358, 0.1895, 0.6692], ["Al", 0.0482, 0.1533, 0.8256], ["O", 0.6608, 0.3262, 0.6741], ["Zr", 0.8921, 0.5889, 0.8186], ["O", 0.8837, 0.0027, 0.8397], ["Zr", 0.6751, 0.5038, 0.9319], ["O", 0.7155, 0.1064, 0.7246], ["Al", 0.7694, 0.247, 0.6984], ["O", 0.2925, 0.7359, 0.7904], ["O", 0.3418, 0.682, 0.6705], ["Zr", 0.1813, 0.5205, 0.8088], ["O", 0.6504, 0.8274, 0.963], ["O", 0.0049, 0.0109, 0.9615], ["Al", 0.3737, 0.1602, 0.749], ["O", 0.0379, 0.312, 0.8325], ["O", 0.4953, 0.4276, 0.9073], ["Zr", 0.4963, 0.8109, 0.9344], ["O", 0.0637, 0.7964, 0.8228], ["O", 0.3002, 0.6529, 0.8456], ["O", 0.7896, 0.4457, 0.9073], ["O", 0.9857, 0.5085, 0.6707], ["O", 0.5163, 0.5096, 0.6699], ["Zr", 0.04, 0.0027, 0.7532], ["Al", 0.5538, 0.6259, 0.881], ["Al", 0.1654, 0.6668, 0.9435], ["O", 0.0229, 0.5415, 0.8483], ["O", 0.2226, 0.0238, 0.7722], ["O", 0.4762, 0.9859, 0.6696], ["O", 0.1845, 0.3289, 0.9592], ["O", 0.461, 0.4766, 0.8539], ["O", 0.4079, 0.8061, 0.729], ["O", 0.1915, 0.3169, 0.6703], ["Al", 0.6111, 0.187, 0.8207], ["O", 0.0203, 0.0193, 0.6683], ["Al", 0.0964, 0.1432, 0.9292], ["O", 0.2256, 0.2888, 0.9053], ["Al", 0.0145, 0.8739, 0.6875], ["O", 0.4473, 0.0193, 0.8028], ["O", 0.4775, 0.979, 0.962], ["Zr", 0.3367, 0.0211, 0.9306], ["O", 0.2982, 0.8083, 0.9161], ["O", 0.1759, 0.0032, 0.7122], ["O", 0.8351, 0.6808, 0.9604], ["O", 0.0455, 0.1293, 0.7864], ["Al", 0.5546, 0.402, 0.6952], ["Al", 0.3508, 0.4372, 0.9306], ["O", 0.639, 0.0652, 0.8456], ["O", 0.3144, 0.9046, 0.8543], ["Zr", 0.3712, 0.2653, 0.8736], ["Zr", 0.9321, 0.841, 0.9215], ["O", 0.7702, 0.3561, 0.8336], ["O", 0.7057, 0.5266, 0.7174], ["O", 0.6187, 0.8971, 0.796], ["O", 0.1356, 0.2047, 0.7295], ["O", 0.4269, 0.6181, 0.9111], ["O", 0.9233, 0.0247, 0.9071], ["O", 0.851, 0.3919, 0.7273], ["O", 0.6853, 0.3582, 0.9624], ["O", 0.0943, 0.542, 0.9113], ["Zr", 0.5895, 0.9979, 0.7566], ["Zr", 0.2989, 0.3895, 0.7516], ["O", 0.3127, 0.6622, 0.9643], ["O", 0.1502, 0.8358, 0.6681], ["O", 0.7445, 0.5005, 0.781], ["O", 0.4832, 0.2493, 0.8333], ["Zr", 0.9269, 0.5895, 0.7053], ["Al", 0.2126, 0.1837, 0.6921], ["O", 0.8676, 0.833, 0.7792], ["O", 0.6658, 0.8297, 0.7332], ["O", 0.6055, 0.791, 0.8563]]}, "structure_after_r2scan": {"lattice_angstrom": [[9.228, 5.328, 0.0], [-9.228, 5.328, 0.0], [0.0, 0.0, 43.411]], "sites_fractional": [["Si", 0.9997, 0.4992, 0.6323], ["Si", 0.1664, 0.8338, 0.6293], ["Si", 0.0045, 0.0054, 0.6305], ["Si", 0.1716, 0.331, 0.634], ["Si", 0.3359, 0.6707, 0.6329], ["Si", 0.3333, 0.1652, 0.6294], ["Si", 0.5037, 0.5022, 0.6316], ["Si", 0.6682, 0.8339, 0.6309], ["Si", 0.498, 0.9978, 0.6314], ["Si", 0.6648, 0.3288, 0.6327], ["Si", 0.8396, 0.6701, 0.6312], ["Si", 0.8351, 0.1698, 0.6325], ["C", 0.1671, 0.6661, 0.6177], ["C", 0.3338, 0.9986, 0.6159], ["C", 0.1683, 0.1681, 0.6156], ["C", 0.3356, 0.5024, 0.6188], ["C", 0.5012, 0.834, 0.6168], ["C", 0.5027, 0.3345, 0.6173], ["C", 0.6708, 0.6676, 0.6171], ["C", 0.8355, 0.0027, 0.6178], ["C", 0.6659, 0.1656, 0.6176], ["C", 0.8319, 0.4979, 0.6181], ["C", 0.0015, 0.8365, 0.616], ["C", 0.0045, 0.3349, 0.6184], ["Si", 0.1669, 0.6661, 0.5736], ["Si", 0.3334, 0.9994, 0.5729], ["Si", 0.1665, 0.167, 0.573], ["Si", 0.3333, 0.5004, 0.5743], ["Si", 0.4999, 0.8333, 0.5735], ["Si", 0.501, 0.3339, 0.5735], ["Si", 0.6674, 0.6665, 0.5735], ["Si", 0.8338, 0.0008, 0.5737], ["Si", 0.6663, 0.1665, 0.5738], ["Si", 0.8323, 0.499, 0.5739], ["Si", 0.0001, 0.8341, 0.5728], ["Si", 0.0013, 0.3337, 0.5743], ["C", 0.1667, 0.5, 0.5589], ["C", 0.3333, 0.8333, 0.5589], ["C", 0.1667, 1.0, 0.5589], ["C", 0.3333, 0.3333, 0.5589], ["C", 0.5, 0.6667, 0.5589], ["C", 0.5, 0.1667, 0.5589], ["C", 0.6667, 0.5, 0.5589], ["C", 0.8333, 0.8333, 0.5589], ["C", 0.6667, 1.0, 0.5589], ["C", 0.8333, 0.3333, 0.5589], ["C", 0.0, 0.6667, 0.5589], ["C", 0.0, 0.1667, 0.5589], ["Si", 0.1667, 0.5, 0.5153], ["Si", 0.3333, 0.8333, 0.5153], ["Si", 0.1667, 1.0, 0.5153], ["Si", 0.3333, 0.3333, 0.5153], ["Si", 0.5, 0.6667, 0.5153], ["Si", 0.5, 0.1667, 0.5153], ["Si", 0.6667, 0.5, 0.5153], ["Si", 0.8333, 0.8333, 0.5153], ["Si", 0.6667, 1.0, 0.5153], ["Si", 0.8333, 0.3333, 0.5153], ["Si", 0.0, 0.6667, 0.5153], ["Si", 0.0, 0.1667, 0.5153], ["C", 0.1667, 0.6667, 0.5007], ["C", 0.3333, 0.0, 0.5007], ["C", 0.1667, 0.1667, 0.5007], ["C", 0.3333, 0.5, 0.5007], ["C", 0.5, 0.8333, 0.5007], ["C", 0.5, 0.3333, 0.5007], ["C", 0.6667, 0.6667, 0.5007], ["C", 0.8333, 0.0, 0.5007], ["C", 0.6667, 0.1667, 0.5007], ["C", 0.8333, 0.5, 0.5007], ["C", 0.0, 0.8333, 0.5007], ["C", 0.0, 0.3333, 0.5007], ["Si", 0.1667, 0.6667, 0.4573], ["Si", 0.3333, 0.0, 0.4573], ["Si", 0.1667, 0.1667, 0.4573], ["Si", 0.3333, 0.5, 0.4573], ["Si", 0.5, 0.8333, 0.4573], ["Si", 0.5, 0.3333, 0.4573], ["Si", 0.6667, 0.6667, 0.4573], ["Si", 0.8333, 0.0, 0.4573], ["Si", 0.6667, 0.1667, 0.4573], ["Si", 0.8333, 0.5, 0.4573], ["Si", 0.0, 0.8333, 0.4573], ["Si", 0.0, 0.3333, 0.4573], ["C", 1.0, 0.5, 0.4429], ["C", 0.1667, 0.8333, 0.4429], ["C", 0.0, 0.0, 0.4429], ["C", 0.1667, 0.3333, 0.4429], ["C", 0.3333, 0.6667, 0.4429], ["C", 0.3333, 0.1667, 0.4429], ["C", 0.5, 0.5, 0.4429], ["C", 0.6667, 0.8333, 0.4429], ["C", 0.5, 1.0, 0.4429], ["C", 0.6667, 0.3333, 0.4429], ["C", 0.8333, 0.6667, 0.4429], ["C", 0.8333, 0.1667, 0.4429], ["Si", 1.0, 0.5, 0.3993], ["Si", 0.1667, 0.8333, 0.3993], ["Si", 0.0, 0.0, 0.3993], ["Si", 0.1667, 0.3333, 0.3993], ["Si", 0.3333, 0.6667, 0.3993], ["Si", 0.3333, 0.1667, 0.3993], ["Si", 0.5, 0.5, 0.3993], ["Si", 0.6667, 0.8333, 0.3993], ["Si", 0.5, 1.0, 0.3993], ["Si", 0.6667, 0.3333, 0.3993], ["Si", 0.8333, 0.6667, 0.3993], ["Si", 0.8333, 0.1667, 0.3993], ["C", 0.1667, 0.6667, 0.3847], ["C", 0.3333, 0.0, 0.3847], ["C", 0.1667, 0.1667, 0.3847], ["C", 0.3333, 0.5, 0.3847], ["C", 0.5, 0.8333, 0.3847], ["C", 0.5, 0.3333, 0.3847], ["C", 0.6667, 0.6667, 0.3847], ["C", 0.8333, 0.0, 0.3847], ["C", 0.6667, 0.1667, 0.3847], ["C", 0.8333, 0.5, 0.3847], ["C", 0.0, 0.8333, 0.3847], ["C", 0.0, 0.3333, 0.3847], ["H", 0.1667, 0.6667, 0.3601], ["H", 0.3333, 0.0, 0.3601], ["H", 0.1667, 0.1667, 0.3601], ["H", 0.3333, 0.5, 0.3601], ["H", 0.5, 0.8333, 0.3601], ["H", 0.5, 0.3333, 0.3601], ["H", 0.6667, 0.6667, 0.3601], ["H", 0.8333, 0.0, 0.3601], ["H", 0.6667, 0.1667, 0.3601], ["H", 0.8333, 0.5, 0.3601], ["H", 0.0, 0.8333, 0.3601], ["H", 0.0, 0.3333, 0.3601], ["Si", 0.9983, 0.5, 0.002], ["Si", 0.1626, 0.8301, 0.0006], ["Si", 0.9989, 0.0009, 0.9993], ["Si", 0.1679, 0.3307, 0.9981], ["Si", 0.3269, 0.6629, 0.0021], ["Si", 0.3334, 0.1639, 1.0], ["Si", 0.4962, 0.4974, 1.0], ["Si", 0.6634, 0.8314, 0.9998], ["Si", 0.4947, 0.995, 0.9993], ["Si", 0.6671, 0.3341, 0.9996], ["Si", 0.8324, 0.668, 0.9991], ["Si", 0.8337, 0.1705, 0.9971], ["C", 0.1636, 0.6659, 0.016], ["C", 0.3305, 0.9967, 0.0145], ["C", 0.1663, 0.1658, 0.0138], ["C", 0.3307, 0.4975, 0.0142], ["C", 0.4967, 0.8306, 0.0146], ["C", 0.4994, 0.3324, 0.0141], ["C", 0.6649, 0.6648, 0.0138], ["C", 0.8314, 0.0013, 0.0128], ["C", 0.6643, 0.1646, 0.0127], ["C", 0.832, 0.5012, 0.0146], ["C", 0.9975, 0.8335, 0.0138], ["C", 0.0013, 0.3327, 0.0134], ["Si", 0.1662, 0.6668, 0.0588], ["Si", 0.3328, 0.9993, 0.0579], ["Si", 0.1665, 0.1666, 0.0576], ["Si", 0.3325, 0.4989, 0.0579], ["Si", 0.4995, 0.8331, 0.058], ["Si", 0.5, 0.3331, 0.0577], ["Si", 0.6665, 0.6661, 0.0576], ["Si", 0.8329, 0.0007, 0.0571], ["Si", 0.6662, 0.166, 0.0571], ["Si", 0.8328, 0.5005, 0.058], ["Si", 0.9994, 0.8333, 0.0577], ["Si", 0.0005, 0.3326, 0.0574], ["C", 0.1667, 0.5, 0.0724], ["C", 0.3333, 0.8333, 0.0724], ["C", 0.1667, 1.0, 0.0724], ["C", 0.3333, 0.3333, 0.0724], ["C", 0.5, 0.6667, 0.0724], ["C", 0.5, 0.1667, 0.0724], ["C", 0.6667, 0.5, 0.0724], ["C", 0.8333, 0.8333, 0.0724], ["C", 0.6667, 1.0, 0.0724], ["C", 0.8333, 0.3333, 0.0724], ["C", 0.0, 0.6667, 0.0724], ["C", 0.0, 0.1667, 0.0724], ["Si", 0.1667, 0.5, 0.116], ["Si", 0.3333, 0.8333, 0.116], ["Si", 0.1667, 1.0, 0.116], ["Si", 0.3333, 0.3333, 0.116], ["Si", 0.5, 0.6667, 0.116], ["Si", 0.5, 0.1667, 0.116], ["Si", 0.6667, 0.5, 0.116], ["Si", 0.8333, 0.8333, 0.116], ["Si", 0.6667, 1.0, 0.116], ["Si", 0.8333, 0.3333, 0.116], ["Si", 0.0, 0.6667, 0.116], ["Si", 0.0, 0.1667, 0.116], ["C", 0.1667, 0.6667, 0.1305], ["C", 0.3333, 0.0, 0.1305], ["C", 0.1667, 0.1667, 0.1305], ["C", 0.3333, 0.5, 0.1305], ["C", 0.5, 0.8333, 0.1305], ["C", 0.5, 0.3333, 0.1305], ["C", 0.6667, 0.6667, 0.1305], ["C", 0.8333, 0.0, 0.1305], ["C", 0.6667, 0.1667, 0.1305], ["C", 0.8333, 0.5, 0.1305], ["C", 0.0, 0.8333, 0.1305], ["C", 0.0, 0.3333, 0.1305], ["Si", 0.1667, 0.6667, 0.174], ["Si", 0.3333, 0.0, 0.174], ["Si", 0.1667, 0.1667, 0.174], ["Si", 0.3333, 0.5, 0.174], ["Si", 0.5, 0.8333, 0.174], ["Si", 0.5, 0.3333, 0.174], ["Si", 0.6667, 0.6667, 0.174], ["Si", 0.8333, 0.0, 0.174], ["Si", 0.6667, 0.1667, 0.174], ["Si", 0.8333, 0.5, 0.174], ["Si", 0.0, 0.8333, 0.174], ["Si", 0.0, 0.3333, 0.174], ["C", 1.0, 0.5, 0.1884], ["C", 0.1667, 0.8333, 0.1884], ["C", 0.0, 0.0, 0.1884], ["C", 0.1667, 0.3333, 0.1884], ["C", 0.3333, 0.6667, 0.1884], ["C", 0.3333, 0.1667, 0.1884], ["C", 0.5, 0.5, 0.1884], ["C", 0.6667, 0.8333, 0.1884], ["C", 0.5, 1.0, 0.1884], ["C", 0.6667, 0.3333, 0.1884], ["C", 0.8333, 0.6667, 0.1884], ["C", 0.8333, 0.1667, 0.1884], ["Si", 1.0, 0.5, 0.232], ["Si", 0.1667, 0.8333, 0.232], ["Si", 0.0, 0.0, 0.232], ["Si", 0.1667, 0.3333, 0.232], ["Si", 0.3333, 0.6667, 0.232], ["Si", 0.3333, 0.1667, 0.232], ["Si", 0.5, 0.5, 0.232], ["Si", 0.6667, 0.8333, 0.232], ["Si", 0.5, 1.0, 0.232], ["Si", 0.6667, 0.3333, 0.232], ["Si", 0.8333, 0.6667, 0.232], ["Si", 0.8333, 0.1667, 0.232], ["C", 0.1667, 0.6667, 0.2465], ["C", 0.3333, 0.0, 0.2465], ["C", 0.1667, 0.1667, 0.2465], ["C", 0.3333, 0.5, 0.2465], ["C", 0.5, 0.8333, 0.2465], ["C", 0.5, 0.3333, 0.2465], ["C", 0.6667, 0.6667, 0.2465], ["C", 0.8333, 0.0, 0.2465], ["C", 0.6667, 0.1667, 0.2465], ["C", 0.8333, 0.5, 0.2465], ["C", 0.0, 0.8333, 0.2465], ["C", 0.0, 0.3333, 0.2465], ["H", 0.1667, 0.6667, 0.2712], ["H", 0.3333, 0.0, 0.2712], ["H", 0.1667, 0.1667, 0.2712], ["H", 0.3333, 0.5, 0.2712], ["H", 0.5, 0.8333, 0.2712], ["H", 0.5, 0.3333, 0.2712], ["H", 0.6667, 0.6667, 0.2712], ["H", 0.8333, 0.0, 0.2712], ["H", 0.6667, 0.1667, 0.2712], ["H", 0.8333, 0.5, 0.2712], ["H", 0.0, 0.8333, 0.2712], ["H", 0.0, 0.3333, 0.2712], ["O", 0.4256, 0.0347, 0.7358], ["O", 0.0088, 0.7445, 0.8952], ["O", 0.6608, 0.8223, 0.668], ["Zr", 0.6999, 0.6471, 0.7488], ["O", 0.4327, 0.1437, 0.8976], ["O", 0.8749, 0.691, 0.6689], ["O", 0.5747, 0.6147, 0.7876], ["O", 0.3393, 0.1553, 0.9627], ["O", 0.4674, 0.5387, 0.7299], ["O", 0.181, 0.1171, 0.8415], ["Zr", 0.7289, 0.7941, 0.8159], ["Zr", 0.5159, 0.7037, 0.6993], ["O", 0.9284, 0.7754, 0.7237], ["O", 0.1901, 0.4874, 0.7559], ["Zr", 0.1505, 0.7003, 0.8746], ["O", 0.9742, 0.4808, 0.7879], ["Al", 0.2459, 0.6695, 0.7508], ["Al", 0.808, 0.3683, 0.7677], ["O", 0.3328, 0.1629, 0.6662], ["O", 0.6842, 0.1939, 0.7817], ["O", 0.3864, 0.2724, 0.7162], ["O", 0.2965, 0.4105, 0.7997], ["Al", 0.9004, 0.3348, 0.8518], ["O", 0.1471, 0.0076, 0.9164], ["Zr", 0.3214, 0.8895, 0.7003], ["Zr", 0.5022, 0.4242, 0.8099], ["O", 0.7131, 0.6865, 0.9042], ["O", 0.1566, 0.8136, 0.9625], ["O", 0.5957, 0.9425, 0.9044], ["Zr", 0.7597, 0.0177, 0.8771], ["O", 0.0057, 0.5145, 0.9641], ["O", 0.8641, 0.2398, 0.8871], ["Zr", 0.4479, 0.8341, 0.8292], ["O", 0.8478, 0.199, 0.9598], ["O", 0.4874, 0.4891, 0.9619], ["Zr", 0.243, 0.9784, 0.8198], ["O", 0.1339, 0.6947, 0.7243], ["O", 0.723, 0.6088, 0.8335], ["O", 0.4058, 0.2785, 0.773], ["Zr", 0.8872, 0.3605, 0.9279], ["O", 0.8309, 0.1815, 0.6693], ["Al", 0.03, 0.1302, 0.8257], ["O", 0.6546, 0.3162, 0.673], ["Zr", 0.8829, 0.5755, 0.8184], ["O", 0.87, 0.9789, 0.8412], ["Zr", 0.6678, 0.4966, 0.932], ["O", 0.6907, 0.0834, 0.7245], ["Al", 0.753, 0.2257, 0.6984], ["O", 0.2887, 0.7166, 0.7902], ["O", 0.3451, 0.6897, 0.6711], ["Zr", 0.1699, 0.5013, 0.8088], ["O", 0.6476, 0.8224, 0.9625], ["O", 0.0018, 0.0043, 0.9616], ["Al", 0.3366, 0.1282, 0.7454], ["O", 0.021, 0.2909, 0.8321], ["O", 0.4871, 0.416, 0.907], ["Zr", 0.4887, 0.7987, 0.9346], ["O", 0.0619, 0.78, 0.8257], ["O", 0.2865, 0.6341, 0.8453], ["O", 0.7796, 0.4375, 0.9066], ["O", 0.9864, 0.5026, 0.6701], ["O", 0.5148, 0.5062, 0.6699], ["Zr", 0.0192, 0.9744, 0.754], ["Al", 0.5422, 0.6082, 0.8807], ["Al", 0.1588, 0.6592, 0.943], ["O", 0.0101, 0.5244, 0.8485], ["O", 0.2005, 0.9982, 0.7734], ["O", 0.4783, 0.9894, 0.6693], ["O", 0.1825, 0.3239, 0.9594], ["O", 0.4485, 0.4559, 0.8535], ["O", 0.4115, 0.789, 0.7299], ["O", 0.1834, 0.3107, 0.6708], ["Al", 0.6016, 0.1712, 0.8213], ["O", 0.0245, 0.0115, 0.6691], ["Al", 0.0898, 0.1352, 0.9296], ["O", 0.2171, 0.2798, 0.9054], ["Al", 0.0189, 0.8632, 0.6881], ["O", 0.4415, 0.0016, 0.802], ["O", 0.4744, 0.9727, 0.9614], ["Zr", 0.328, 0.0096, 0.931], ["O", 0.2894, 0.7978, 0.9155], ["O", 0.1811, 0.9942, 0.7131], ["O", 0.8301, 0.6743, 0.9603], ["O", 0.0068, 0.0915, 0.7868], ["Al", 0.5443, 0.3861, 0.6938], ["Al", 0.3439, 0.4271, 0.931], ["O", 0.6343, 0.0504, 0.8447], ["O", 0.313, 0.8917, 0.854], ["Zr", 0.3567, 0.2486, 0.8743], ["Zr", 0.9247, 0.8333, 0.9217], ["O", 0.7576, 0.3423, 0.8335], ["O", 0.6987, 0.5078, 0.716], ["O", 0.6083, 0.8761, 0.795], ["O", 0.1305, 0.1836, 0.7308], ["O", 0.418, 0.6056, 0.9109], ["O", 0.9162, 0.0178, 0.9076], ["O", 0.8417, 0.3721, 0.7266], ["O", 0.685, 0.3529, 0.962], ["O", 0.0835, 0.5337, 0.9109], ["Zr", 0.5734, 0.9918, 0.7595], ["Zr", 0.293, 0.374, 0.7508], ["O", 0.3063, 0.6553, 0.964], ["O", 0.1556, 0.8338, 0.6678], ["O", 0.7358, 0.4826, 0.7797], ["O", 0.4643, 0.2222, 0.8328], ["Zr", 0.9233, 0.5733, 0.7051], ["Al", 0.2039, 0.1736, 0.6912], ["O", 0.8596, 0.7972, 0.7806], ["O", 0.6805, 0.8043, 0.7301], ["O", 0.5896, 0.7671, 0.8549]]}, "definitions": "The barrier for holes is the channel's valence edge less the insulator's, and that for electrons is the insulator's conduction edge less the channel's. By our own rule, the glass's valence edge passes over one filled level for every 20 anions, which in oxides usually puts it 0.2 to 0.7 eV under the highest, and with nitrogen can put it further. Its conduction edge passes over up to as many empty levels that are spread over fewer than ten atoms.", "run_times": ["r²SCAN and HSE06 on the channel's crystal (8 atoms): 8 s on 16 vCPUs (Intel Xeon).", "melt, quench and vibrations of the glass with PET-MAD, 6 runs (112 atoms): 2,454 to 3,212 s each on 4 vCPUs (AMD EPYC).", "r²SCAN relaxation of the glass in the DFT code, 6 runs (112 atoms): 98 to 473 s each on 16 vCPUs (AMD EPYC, Intel Xeon).", "levels of the glass in the DFT code, once with HSE06 and twice with dielectric-dependent PBE0, 6 runs (112 atoms): 279 to 484 s each on 16 vCPUs (AMD EPYC, Intel Xeon).", "melt and quench of the insulator on the channel with PET-MAD, 10 runs (278 atoms): 1,175 to 3,281 s each on 16 vCPUs (AMD EPYC, Intel Xeon).", "r²SCAN relaxation of the stack in the DFT code, 10 runs (374 atoms): 157 to 358 s each on 16 vCPUs (AMD EPYC, Intel Xeon)."]}